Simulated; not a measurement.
{"material": "amorphous SiO₂/largely crystalline HfO₂ with an oxide layer of 50% Bi and 50% La", "family": "dipole layers between amorphous silica and largely crystalline hafnia", "design": {"dopant": "La", "codopant": "Bi", "share": 50}, "added_cations_1e14_per_cm2": {"Bi": 3.63, "La": 3.63}, "method": "Learned potentials made this structure. NEP89 quenched the two films, and PET-MAD relaxed them, and then, with every mass set to 25 u, melted the middle of the stack at 5000 K, held it at 3200 K for 4.5 ps, cooled it to 1400 K in 9 ps and then to 100 K, and relaxed it. r²SCAN at 500 eV (PAW, Γ point, dipole correction) then relaxed it for up to 12 steps, towards 0.12 eV/Å. Atoms tagged 0 stayed where the potentials put them, and those tagged 2 moved as one body. The undoped stacks' and crystalline oxides' values were calculated beforehand in the DFT code, with the same PAW files. A threshold shift is the vacuum step of a blank, which is the same stack with a layer of HfO₂, less this stack's.", "check_against_measurements": "This method missed its check: for six elements, differences between mean shifts were 0.32 V off, where 0.25 was allowed and predicting no change gives 0.44. That supports a large change's direction, and not its size. The other quantities are unchecked. No measured shift was compared for Bi.", "limits": "There is no silicon channel, gate metal or fixed charge, and the layer was put at the interface by hand. The potentials have no explicit long-range electrostatics. PET-MAD's energies favour large dipoles more than r²SCAN's do, so it probably exaggerates differences between layers. The slab's free faces can set its gap. The melt's height is fixed by an assumed volume for each oxide, which the added thickness mostly repeats.", "note": "This is one small glass. Its step scatters from glass to glass by 0.6 to 1.2 V, depending on the layer, so only the mean of many is a prediction. A state's shares are as the DFT code divides it among the atoms, and another division would give other shares.", "zero_of_the_shifts": "The blank only adds HfO₂ to HfO₂, which should shift nothing, yet its vacuum step lies 0.26 ± 0.05 V from that of the stack with no layer, for an unknown cause. So the zero of these shifts is unsure by about that much, and those from the blank were mostly more negative than the measured ones.", "threshold_shift_of_all_cells_V": {"mean": -0.727, "standard_error": 0.077, "cells": 128, "mean_from_the_stack_with_no_layer": -0.463}, "r2SCAN": {"vacuum_step_hafnia_less_silica_eV": -2.665, "slab_gap_eV": 3.463, "highest_filled_state_shares": {"Si": 0.04, "O": 0.95, "Hf": 0.0, "La": 0.01, "Bi": 0.0}, "lowest_empty_state_shares": {"Si": 0.01, "O": 0.43, "Hf": 0.1, "La": 0.14, "Bi": 0.32}, "threshold_shift_V": 0.733, "largest_force_left_eV_per_angstrom": 0.084, "dopants": {"Bi": {"effective_coordination_number": 3.27, "oxygen_bond_angstrom": 2.181, "share_of_its_oxygens_on_Si": 0.53, "share_of_its_oxygens_on_Hf": 0.33}, "La": {"effective_coordination_number": 5.47, "oxygen_bond_angstrom": 2.406, "share_of_its_oxygens_on_Si": 0.48, "share_of_its_oxygens_on_Hf": 0.48}}, "Si_O_Si_bridges": 41, "oxygens_on_one_Si": 14, "O_O_bonds": 0}, "structure_from_the_learned_potentials": {"cell_angstrom": [10.5, 10.5, 29.0], "elements": "Si O O O O Si Si O O O Si O Si O O Si Si O Si Si O O O O O O O Si O O Si O O O O O O O Si O Si Si O O Si O Si O O O O Si O O O O Si O O O Si O O Si O O Si O O Si Si Si O Hf Hf O O O O O O O O Hf O Hf O O O O O Hf O Hf O Hf O O O O O Hf Hf O O Hf Hf O O O O O Hf Hf O O O O Hf Hf O O O O Hf Hf O O O O Hf Hf O O Hf Hf O Hf Hf O O O Hf O O O O La Bi O O O La O Bi O O Bi O O La La Bi O", "tags": "00000101101101110010101010110010110000110110010101101101111000011010010022122212111111222121212112212111221211122211112212211211122222211221221111111111111111111111", "positions_angstrom": [[2.89, 8.423, 5.642], [7.888, 6.806, 5.99], [8.286, 2.009, 6.968], [9.665, 8.575, 5.494], [4.387, 8.602, 5.066], [8.92, 3.319, 11.086], [6.776, 9.222, 8.523], [4.169, 3.635, 9.494], [3.156, 2.284, 14.66], [8.072, 8.752, 7.659], [0.44, 10.32, 12.492], [0.386, 5.643, 10.032], [1.938, 3.24, 6.708], [7.244, 0.166, 9.124], [8.552, 6.579, 13.443], [9.31, 5.92, 9.73], [1.843, 8.073, 8.183], [3.144, 2.26, 6.229], [9.9, 5.745, 13.864], [1.388, 6.0, 6.183], [5.754, 1.967, 10.416], [4.971, 0.527, 5.476], [1.723, 9.38, 12.175], [1.742, 9.541, 5.284], [0.465, 6.728, 14.567], [8.966, 5.626, 8.178], [9.033, 7.371, 10.301], [1.888, 1.301, 14.908], [0.643, 9.047, 7.641], [0.4, 2.81, 6.404], [0.434, 1.582, 9.971], [2.182, 4.626, 5.946], [5.323, 9.751, 13.855], [8.555, 3.009, 12.619], [7.006, 9.18, 5.231], [5.868, 2.868, 5.921], [1.496, 6.551, 7.715], [10.315, 5.756, 5.886], [2.492, 8.197, 11.362], [6.425, 8.35, 9.806], [8.16, 8.385, 6.065], [7.113, 1.069, 10.416], [8.24, 2.167, 10.194], [10.125, 0.452, 6.014], [8.85, 5.644, 6.554], [2.075, 1.775, 10.06], [0.329, 9.528, 6.104], [2.218, 8.292, 9.752], [4.987, 1.571, 7.98], [10.458, 3.004, 10.629], [1.986, 6.743, 11.846], [9.874, 1.693, 6.986], [10.498, 0.426, 11.037], [7.09, 0.299, 11.85], [2.157, 7.042, 5.206], [4.055, 8.343, 11.852], [4.685, 8.28, 13.369], [2.296, 4.263, 11.028], [9.738, 9.548, 13.22], [5.635, 9.435, 7.396], [4.702, 1.822, 6.387], [6.578, 3.609, 8.282], [3.113, 8.473, 7.258], [1.208, 5.404, 11.386], [0.879, 1.104, 13.554], [1.97, 3.516, 8.293], [2.61, 3.307, 9.755], [10.328, 1.296, 8.47], [8.047, 4.34, 6.09], [5.405, 2.74, 9.025], [7.188, 3.207, 6.812], [5.518, 9.542, 5.783], [3.413, 2.047, 22.106], [10.412, 0.576, 23.499], [1.671, 7.408, 18.58], [6.908, 2.046, 22.111], [5.158, 4.534, 23.876], [5.164, 6.975, 23.927], [5.209, 8.639, 20.252], [5.164, 9.783, 23.872], [3.067, 3.594, 17.755], [7.387, 0.744, 17.972], [8.682, 8.6, 20.232], [3.596, 10.053, 19.83], [5.266, 0.66, 19.737], [10.419, 4.846, 19.788], [10.41, 4.574, 21.919], [10.407, 7.298, 22.114], [10.418, 9.826, 21.915], [1.82, 7.905, 16.608], [1.665, 9.781, 23.87], [5.228, 7.339, 18.531], [3.41, 4.575, 21.92], [3.428, 4.771, 19.73], [10.411, 2.049, 22.113], [6.865, 4.736, 19.752], [3.528, 8.746, 18.299], [3.411, 7.296, 22.116], [8.659, 4.534, 23.875], [5.059, 3.449, 20.103], [6.915, 7.294, 22.108], [1.434, 2.356, 18.181], [8.65, 7.292, 18.484], [5.27, 3.823, 15.903], [1.665, 1.722, 23.922], [3.414, 0.576, 23.497], [3.567, 8.97, 16.156], [8.657, 6.978, 23.934], [9.267, 4.66, 14.921], [2.214, 10.306, 15.373], [8.68, 3.418, 20.349], [3.417, 9.82, 21.916], [6.911, 5.828, 23.503], [8.659, 3.164, 22.401], [10.468, 0.967, 18.548], [6.899, 6.123, 18.154], [3.547, 7.923, 14.426], [10.195, 3.501, 18.229], [6.91, 0.578, 23.502], [8.66, 8.414, 22.399], [5.314, 7.808, 16.467], [1.658, 4.53, 23.875], [8.665, 9.787, 23.867], [7.157, 3.373, 18.276], [8.697, 2.135, 18.804], [1.66, 8.412, 22.399], [1.629, 8.898, 20.152], [10.472, 6.248, 18.25], [1.688, 5.946, 20.082], [5.159, 1.727, 23.929], [5.16, 3.166, 22.401], [5.164, 8.412, 22.4], [1.655, 6.973, 23.928], [6.911, 9.824, 21.918], [10.406, 5.826, 23.504], [6.933, 10.064, 19.806], [1.646, 3.365, 20.08], [1.662, 3.164, 22.399], [3.408, 5.826, 23.506], [5.162, 5.922, 20.02], [8.659, 1.727, 23.928], [6.912, 4.572, 21.92], [10.25, 9.914, 19.805], [8.607, 0.678, 20.244], [10.245, 8.72, 18.198], [0.226, 5.0, 12.65], [6.021, 7.334, 13.441], [6.885, 9.691, 16.164], [3.348, 4.255, 15.631], [8.639, 5.894, 19.979], [4.83, 0.067, 16.578], [2.736, 0.974, 18.77], [5.201, 2.127, 17.779], [8.488, 4.797, 10.614], [5.81, 1.241, 13.355], [0.98, 2.084, 16.048], [3.414, 6.228, 18.235], [0.057, 8.498, 15.516], [7.306, 1.194, 14.804], [6.97, 8.666, 18.355], [9.298, 2.409, 14.574], [7.688, 8.3, 11.726], [7.155, 6.186, 15.124], [8.454, 7.579, 16.249]]}, "structure_after_r2SCAN": {"cell_angstrom": [10.5, 10.5, 29.0], "elements": "Si O O O O Si Si O O O Si O Si O O Si Si O Si Si O O O O O O O Si O O Si O O O O O O O Si O Si Si O O Si O Si O O O O Si O O O O Si O O O Si O O Si O O Si O O Si Si Si O Hf Hf O O O O O O O O Hf O Hf O O O O O Hf O Hf O Hf O O O O O Hf Hf O O Hf Hf O O O O O Hf Hf O O O O Hf Hf O O O O Hf Hf O O O O Hf Hf O O Hf Hf O Hf Hf O O O Hf O O O O La Bi O O O La O Bi O O Bi O O La La Bi O", "tags": "00000101101101110010101010110010110000110110010101101101111000011010010022122212111111222121212112212111221211122211112212211211122222211221221111111111111111111111", "positions_angstrom": [[2.89, 8.423, 5.642], [7.888, 6.806, 5.99], [8.286, 2.009, 6.968], [9.665, 8.575, 5.494], [4.387, 8.602, 5.066], [8.905, 3.31, 11.034], [6.776, 9.222, 8.523], [4.176, 3.606, 9.506], [3.152, 2.116, 14.538], [8.072, 8.752, 7.659], [0.428, 10.23, 12.374], [0.427, 5.542, 9.98], [1.938, 3.24, 6.708], [7.257, 0.166, 9.078], [8.481, 6.407, 13.258], [9.369, 5.902, 9.705], [1.843, 8.073, 8.183], [3.144, 2.26, 6.229], [9.836, 5.638, 13.745], [1.388, 6.0, 6.183], [5.785, 1.946, 10.405], [4.971, 0.527, 5.476], [1.734, 9.31, 12.146], [1.742, 9.541, 5.284], [0.37, 6.678, 14.4], [8.966, 5.626, 8.178], [9.167, 7.372, 10.259], [1.854, 1.161, 14.706], [0.643, 9.047, 7.641], [0.4, 2.81, 6.404], [0.438, 1.544, 9.957], [2.182, 4.626, 5.946], [5.373, 9.666, 13.605], [8.416, 2.974, 12.531], [7.006, 9.18, 5.231], [5.868, 2.868, 5.921], [1.496, 6.551, 7.715], [10.315, 5.756, 5.886], [2.476, 8.129, 11.311], [6.455, 8.34, 9.803], [8.16, 8.385, 6.065], [7.167, 1.081, 10.351], [8.25, 2.206, 10.068], [10.125, 0.452, 6.014], [8.85, 5.644, 6.554], [2.078, 1.734, 10.04], [0.329, 9.528, 6.104], [2.163, 8.276, 9.737], [4.987, 1.571, 7.98], [10.457, 2.924, 10.697], [1.974, 6.679, 11.808], [9.874, 1.693, 6.986], [10.482, 0.317, 10.929], [7.203, 0.307, 11.78], [2.157, 7.042, 5.206], [4.066, 8.288, 11.638], [4.703, 8.216, 13.134], [2.318, 4.19, 11.04], [9.731, 9.458, 13.117], [5.635, 9.435, 7.396], [4.702, 1.822, 6.387], [6.578, 3.609, 8.282], [3.113, 8.473, 7.258], [1.219, 5.327, 11.351], [0.854, 1.041, 13.367], [1.97, 3.516, 8.293], [2.618, 3.263, 9.74], [10.328, 1.296, 8.47], [8.047, 4.34, 6.09], [5.416, 2.734, 9.02], [7.188, 3.207, 6.812], [5.518, 9.542, 5.783], [3.299, 1.733, 21.771], [10.298, 0.262, 23.164], [1.578, 7.109, 18.256], [6.794, 1.732, 21.776], [5.044, 4.22, 23.541], [5.05, 6.661, 23.592], [5.109, 8.339, 19.94], [5.05, 9.469, 23.537], [2.98, 3.317, 17.518], [7.293, 0.442, 17.688], [8.577, 8.297, 19.905], [3.504, 9.761, 19.514], [5.159, 0.365, 19.41], [10.302, 4.562, 19.46], [10.296, 4.26, 21.584], [10.293, 6.984, 21.779], [10.304, 9.511, 21.58], [1.726, 7.738, 16.334], [1.551, 9.466, 23.535], [5.13, 7.056, 18.195], [3.296, 4.261, 21.585], [3.324, 4.474, 19.401], [10.297, 1.735, 21.778], [6.758, 4.442, 19.415], [3.458, 8.448, 18.009], [3.297, 6.981, 21.781], [8.545, 4.22, 23.54], [4.958, 3.151, 19.786], [6.801, 6.98, 21.773], [1.339, 2.068, 17.916], [8.531, 7.006, 18.148], [5.197, 3.738, 15.688], [1.551, 1.408, 23.587], [3.3, 0.262, 23.162], [3.469, 8.769, 15.885], [8.543, 6.664, 23.599], [9.256, 4.557, 14.823], [2.128, 10.148, 15.158], [8.569, 3.124, 20.027], [3.303, 9.506, 21.58], [6.797, 5.514, 23.168], [8.545, 2.85, 22.066], [10.372, 0.676, 18.251], [6.796, 5.829, 17.82], [3.517, 7.838, 14.13], [10.087, 3.213, 17.926], [6.796, 0.264, 23.167], [8.546, 8.1, 22.064], [5.215, 7.536, 16.152], [1.544, 4.216, 23.54], [8.551, 9.473, 23.532], [7.068, 3.079, 17.962], [8.6, 1.832, 18.502], [1.546, 8.097, 22.064], [1.514, 8.585, 19.822], [10.374, 5.972, 17.936], [1.594, 5.642, 19.757], [5.045, 1.413, 23.594], [5.046, 2.852, 22.066], [5.05, 8.098, 22.065], [1.541, 6.659, 23.593], [6.797, 9.51, 21.583], [10.292, 5.512, 23.169], [6.825, 9.776, 19.482], [1.522, 3.06, 19.793], [1.548, 2.85, 22.064], [3.294, 5.512, 23.171], [5.045, 5.626, 19.67], [8.545, 1.413, 23.593], [6.798, 4.258, 21.585], [10.14, 9.609, 19.478], [8.508, 0.379, 19.942], [10.114, 8.445, 17.861], [0.221, 4.885, 12.585], [6.013, 7.248, 13.246], [6.814, 9.457, 15.859], [3.266, 4.133, 15.454], [8.524, 5.597, 19.644], [4.756, -0.192, 16.319], [2.62, 0.658, 18.455], [5.111, 1.859, 17.45], [8.521, 4.808, 10.597], [5.836, 1.21, 13.19], [0.921, 1.915, 15.832], [3.296, 5.926, 17.87], [-0.054, 8.432, 15.328], [7.26, 1.097, 14.713], [6.848, 8.373, 18.051], [9.261, 2.332, 14.446], [7.765, 8.262, 11.652], [7.0, 5.994, 14.861], [8.316, 7.382, 15.979]]}, "run_times": ["melt and quench of 2 cells with the learned potential PET-MAD, 64 runs (164 atoms): 2,328 to 7,603 s each on 4 vCPUs (AMD EPYC, Intel Xeon).", "r²SCAN relaxation, 128 runs (164 atoms): 131 to 1,027 s each on 16 vCPUs (AMD EPYC, Intel Xeon).", "HSE06 single point, 4 runs (164 atoms): 417 to 1,067 s each on 16 vCPUs (AMD EPYC, Intel Xeon)."]}